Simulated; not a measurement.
{"formula": "CaFeOSe", "space_group": "Cmc2_1", "property": "relaxed structure and formation energy", "method": {"name": "r²SCAN", "program": "dft", "known_error": "On compounds other than oxides and halides in our tests, it missed measured formation enthalpies by 0.06 eV per atom and volumes by 1.6% on average. Its competing phases and elements may have used any of our builds. Put on one zero, their energies agreed within 0.13 meV per atom in nine of ten, but about one magnetic run in fifty ended in another state."}, "notes": ["A learned potential took the relaxation's first steps, and DFT finished it. No distortion of lower symmetry was looked for, except any that an order of spins or orbitals brings, so the crystal may be unstable against one.", "The hull is built from a list of measured and predicted phases of these elements, in the same method. Most of those were relaxed by a learned potential and then loosely by DFT, which in a few left the potential's cell as it was.", "In our tests the cohesive energies of 22 transition metals missed by 0.4 eV per atom on average, and a compound carries its elements' errors in proportion.", "r²SCAN can choose the wrong magnetic order, or give one to a crystal that really has none.", "r²SCAN puts the magnetic metals Cr, Fe and Co too low in energy beside many of their compounds, so this crystal's energy above the hull may be too high."], "caution": "Some of these results are doubtful; see the notes after them.", "values": {"formation_energy_eV_per_atom": -1.834, "energy_above_hull_meV_per_atom": 45, "cohesive_energy_eV_per_atom": 4.86, "band_gap_eV": 1.33, "gap_is_direct": false, "least_direct_gap_eV": 1.34, "density_g_per_cm3": 4.22, "volume_Å3_per_atom": 18.79, "magnetic_order": "antiferromagnetic", "kind_of_order_is_decided_in_this_method": true, "net_moment_μB_per_formula_unit": 0.0, "dimensions_of_bonding": 3, "is_polar": true, "nearest_neighbours_Å": {"Fe–O": 1.89, "Ca–O": 2.32, "Fe–Se": 2.57}, "neighbours": {"Ca": "2 O at 2.32 Å (115° apart) and 4 Se (1 at 2.94, 1 at 2.97 and 2 at 3.04 Å) [CaO₂Se₄ octahedron, angles 80 to 115°]", "Fe": "2 O at 1.89 and 1.90 Å (138° apart) and 2 Se at 2.57 Å [FeO₂Se₂, with angles of 99, 101, 105 and 138°]", "O": "2 Fe at 1.89 and 1.90 Å (113° apart) and 2 Ca at 2.32 Å", "Se": "2 Fe at 2.57 Å (99° apart) and 4 Ca (1 at 2.94, 1 at 2.97 and 2 at 3.04 Å)"}, "shortest_distances_of_other_pairs_Å": {"Fe–Fe": 3.15, "Ca–Fe": 3.32, "Ca–Ca": 3.91}, "lowest_mixture_of_other_formulas": [{"formula": "CaSe", "space_group": "Fm-3m", "share_of_atoms": 0.5, "formation_energy_eV_per_atom": -2.324, "structure_is_from": "the Materials Project"}, {"formula": "Fe3O4", "space_group": "Fd-3m", "share_of_atoms": 0.438, "formation_energy_eV_per_atom": -1.639, "structure_is_from": "the Materials Project"}, {"formula": "Fe", "share_of_atoms": 0.062}], "energy_above_that_mixture_meV_per_atom": 45}, "measured": ["Measured: band gap 2.11 eV (polar orthorhombic layered polymorph (Cmc21), powder, diffuse reflectance UV-visible spectroscopy)."], "structure": {"cell": {"a": 3.907, "b": 13.053, "c": 5.897}, "sites": [["Ca", "4a", 0, 0.168, 0], ["Fe", "4a", 0, 0.4571, 0.1395], ["O", "4a", 0, 0.4253, 0.4539], ["Se", "4a", 0, 0.1532, 0.4969]], "relaxed_in": "r²SCAN", "before_relaxation": {"source": "a calculated one from the Open Quantum Materials Database", "space_group": "Cmc2_1", "cell": {"a": 3.884, "b": 13.286, "c": 5.985}, "sites": [["Ca", "4a", 0, 0.1688, 0], ["Fe", "4a", 0, 0.4553, 0.1354], ["O", "4a", 0, 0.4228, 0.4566], ["Se", "4a", 0, 0.1557, 0.4923]]}}, "notes_on_the_results": {"notes": ["Through its 2 O and 4 Se, Ca shares edges with 6 Ca and 3 Fe, and corners with 2 Ca (Ca–Se–Ca 173°) and 6 Fe. Through its 2 O and 2 Se, Fe shares edges with 3 Ca, and corners with 6 Ca and 4 Fe (Fe–O/Se–Fe 99 to 113°).", "The formation energy is relative to fcc Ca, ferromagnetic bcc Fe, O₂ molecules and trigonal Se.", "Another structure of this formula, one from the Materials Project in space group Pnma, is level with the crystal, and has nearly the same volume.", "The band gap is indirect, from a point near k = (0.43, 0, 0.42) to the zone-boundary point k = (0.5, 0.5, 0). The least direct gap lies at the zone-boundary point k = (0.5, 0.5, 0). Here k is in the reciprocal axes of the conventional cell.", "Without a U, the gap in r²SCAN of a compound with moments on an open d shell can be several times too narrow."]}, "run_times": {"relaxation_and_ground_state": ["r²SCAN single point, 10 runs: from 9 s (8 atoms, 144 k-points, light settings) to 62 s (8 atoms, 384 k-points, spin-polarised) on 4 vCPUs, summing to 4.7 min.", "r²SCAN single point, 6 runs (spin-polarised): from 11 s (16 atoms, 72 k-points, light settings) to 17 s (16 atoms, 96 k-points, light settings) on 16 vCPUs (AMD EPYC), summing to 78 s.", "r²SCAN relaxation, 2 runs (8 atoms, spin-polarised): 10 s (60 k-points, 6 steps) and 13 s (144 k-points, 7 steps) on 16 vCPUs (AMD EPYC).", "r²SCAN single point with band energies, 2 runs (8 atoms, 320 k-points, spin-polarised): 16 s (bands at 32 k-points) and 21 s (bands at 113 k-points) on 16 vCPUs (AMD EPYC).", "Together these used 56 vCPU-minutes."]}}